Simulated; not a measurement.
{"formula": "WS2", "space_group": "P6_3/mmc", "property": "point defect", "of": {"defect": "interstitial W"}, "method": {"name": "r²SCAN+rVV10 supercell at one k-point, searched from several starting structures in PBEsol, corrected for its size, and set against HSE06's band edges", "program": "VASP 6.6.1, with our DFT code for the band edges and the permittivity, and pydefect 0.10.1 for the correction", "known_error": "This sort of defect wasn't checked systematically, but donors' levels deeper than 0.1 eV were 0.4 eV from measured ones on average, and anion vacancies' 0.6 eV; formation energies were 0.5 eV off for Schottky and Frenkel pairs, nearly all in halides, and a like calculation of neutral oxygen vacancies was 0.8 eV off."}, "notes": ["Charges from +4 to 0 were calculated, in a supercell of 54 atoms whose images lie 9.5 Å apart. There, at one mean-value k-point, away from Γ, VASP relaxed 17 defect structures with PBEsol, and then, with r²SCAN+rVV10, the best at each charge that the defect held. A relaxation stops, often at its first step in the second functional, once it is predicted to gain under 4 meV more in the first or 8 meV in the second, and that gain is counted. One that runs out of steps may have up to 50 meV left. The size correction (after Kumagai and Oba) uses a static permittivity of 5.2 to 13.2 by axis.", "The remaining notes are on the crystal's structure and ground state.", "A crystal with this formula and space group has been made, but this one began from another, predicted structure, and needn't have the same arrangement of atoms.", "The gap in r²SCAN+rVV10 is typically 20 to 30% too narrow, by our tests."], "caution": "Some of these results are doubtful; see the notes after them.", "values": {"host_band_gap_eV": 1.66, "stable_charges": [2, 1, 0], "further_charges_may_be_stable": true, "transition_levels": [{"charges": "+2/+1", "above_valence_band_eV": 0.82, "below_conduction_band_eV": 0.84}, {"charges": "+1/0", "above_valence_band_eV": 1.06, "below_conduction_band_eV": 0.59}], "formation_energy_with_fermi_level_at_valence_band_top_eV": {"+4": 2.51, "+3": 2.07, "+2": 2.01, "+1": 2.83, "0": 3.89}, "formation_energy_with_fermi_level_in_mid_gap_eV": 3.66, "growth_for_these_energies": {"favours_the_defect": "most", "chemical_potentials_from_elements_at_0_K_eV": {"W": 0.0}, "in_equilibrium_with": ["elemental W"]}, "opposite_growth": {"chemical_potentials_from_elements_at_0_K_eV": {"W": -2.73}, "in_equilibrium_with": ["elemental S"], "adds_to_formation_energy_eV": 2.73}, "unpaired_electrons": {"+2": 0, "+1": 1, "0": 0}, "capture_of_a_carrier": {"charge_before": 2, "captures": "electron", "zero_phonon_line_eV": 0.84, "relaxation_energy_eV": 0.05, "mean_phonon_energy_meV": null, "huang_rhys_factor": null, "classical_barrier_to_nonradiative_capture_eV": null, "emission_peak_if_radiative_eV": 0.79, "emission_width_at_300_K_eV": 0.12}}, "structure": {"cell": {"a": 3.173, "c": 12.623}, "sites": [["W", "2b", 0, 0, 0.25], ["S", "4f", "1/3", "2/3", 0.1263]], "relaxed_in": "r²SCAN+rVV10", "starting_structure": "a calculated one from the Open Quantum Materials Database"}, "ground_state": {"method": "r²SCAN+rVV10", "program": "our DFT code", "energy_above_hull_meV_per_atom": 6, "magnetic_order": "none"}, "notes_on_the_results": {"notes": ["Aligned by the mean electrostatic potential, HSE06's valence-band top lies 0.23 eV below r²SCAN+rVV10's, and its conduction-band bottom 0.19 eV above r²SCAN+rVV10's, whose gap is 1.23 eV with the supercell's settings. These values leave out spin–orbit coupling, which narrows the ground state's gap by 0.06 eV. Unless it is said below, a deep level stays put while those edges move, so its depth changes by that edge's shift.", "At a charge of +2, it has 6 S at 2.40 Å. At a charge of +1, with one unpaired electron and 42% of the atoms' spin on one W, it has 6 S at 2.40 Å. At a charge of 0, it has 6 S at 2.40 Å.", "At a charge of +2 the defect can capture an electron from the conduction-band bottom, which frees 0.84 eV. The atoms then move, by 0.9 amu^½ Å in mass-weighted distance, and give 0.05 eV to phonons, so the emission peaks at 0.79 eV. They relax too little within the cell for the phonons' energy to be told from noise, but by a classical estimate the band is 0.12 eV wide at half its height at 300 K. As it came, that energy is 28 meV, for a Huang–Rhys factor of 1.7, which is only for information. The two states' parabolas cross 3.4 eV up, which is the classical barrier to capture without light. Any error in HSE06's gap passes into these energies. With so little relaxation the barrier can't be told from noise either. In our tests in GaN, this method's emission peaks were 0.15 to 0.9 eV too low.", "Where W has a partly filled d or f shell, its levels are less sure, since r²SCAN misplaces such a shell. No run was made at a negative charge, since the search stops where PBEsol shows no level of the defect's own for more electrons, so such a state isn't ruled out.", "The size correction reaches 1.7 eV, so the energy at a charge of +4 is less sure. Each charge's spin was chosen in PBEsol, at a k-point that splits degenerate levels, so a higher one may be the true one. Only the nearest neighbours are listed, so longer bonds may be left out.", "The remaining notes are on the crystal's structure and ground state.", "The crystal lies 6 meV per atom above another structure of this formula, a measured one (COD 9012191) in space group P6_3/mmc too but with its atoms arranged differently."]}, "run_times": {"this_property": ["Our DFT code, r²SCAN single point, 2 runs (6 atoms): 3 s (98 k-points) and 4 s (432 k-points) on 4 vCPUs (AMD EPYC).", "Our DFT code, r²SCAN single point with band energies, 4 runs (6 atoms): from 3 s (98 k-points, bands at 14 k-points) to 6 s (243 k-points, bands at 4 k-points) on 4 vCPUs (AMD EPYC), summing to 19 s.", "Our DFT code, HSE06 single point with band energies (6 atoms, 243 k-points, bands at 4 k-points): 52 s on 16 vCPUs (AMD EPYC).", "Our DFT code, r²SCAN DFPT Γ-point phonons, permittivity and Born charges with their ground state (6 atoms, 243 k-points, further k-points of its own for the field's response): 17 s on 16 vCPUs (AMD EPYC).", "pydefect, finite-size charge corrections, 19 runs: 2 to 3 s each on 4 vCPUs, summing to 41 s.", "Its runs, timed or not, include those on the perfect crystal, and any on an element, but not those behind its hull of competing phases."]}}